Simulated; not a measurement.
{"formula": "La6Ag2In", "space_group": "Immm", "property": "relaxed structure and formation energy", "method": {"name": "r²SCAN", "program": "dft", "known_error": "On alloys and other crystals with few anions or none in our tests, it missed measured formation enthalpies by 0.05 eV per atom and volumes by 1.5% on average. Its competing phases and elements may have used any of our builds. Put on one zero, their energies agreed within 0.13 meV per atom in nine of ten, but about one magnetic run in fifty ended in another state."}, "notes": ["A learned potential took the relaxation's first steps, and DFT finished it. No distortion of lower symmetry was looked for, except any that an order of spins or orbitals brings, so the crystal may be unstable against one.", "The hull is built from a list of measured and predicted phases of these elements, in the same method. Most of those were relaxed by a learned potential and then loosely by DFT, which in a few left the potential's cell as it was.", "In our tests the cohesive energies of 22 transition metals missed by 0.4 eV per atom on average, and a compound carries its elements' errors in proportion.", "The states at the Fermi level are averaged over about 0.1 eV.", "A label such as La1 counts that element's sites, in the structure's order.", "The formation energy is relative to double hcp La, fcc Ag and tetragonal In.", "Our list of phases has no other structure of this formula, so none was compared."], "structure": {"cell": {"a": 10.298, "b": 10.579, "c": 10.752}, "sites": [["La", "8l", 0, 0.3007, 0.2442], ["La", "8m", 0.2204, 0, 0.1778], ["La", "8n", 0.2726, 0.3176, 0], ["Ag", "4g", 0, 0.1382, 0], ["Ag", "4i", 0, 0, 0.3712], ["In", "2b", 0, 0.5, 0.5], ["In", "2d", 0.5, 0, 0.5]], "relaxed_in": "r²SCAN", "before_relaxation": {"source": "a calculated one from the Alexandria database", "space_group": "Immm", "cell": {"a": 10.284, "b": 10.422, "c": 10.852}, "sites": [["La", "8l", 0, 0.3002, 0.2454], ["La", "8m", 0.2238, 0, 0.1796], ["La", "8n", 0.2732, 0.3132, 0], ["Ag", "4g", 0, 0.1392, 0], ["Ag", "4i", 0, 0, 0.3713], ["In", "2b", 0, 0.5, 0.5], ["In", "2d", 0.5, 0, 0.5]]}}, "values": {"formation_energy_eV_per_atom": -0.241, "energy_above_hull_meV_per_atom": 53, "cohesive_energy_eV_per_atom": 3.77, "band_gap_eV": 0.0, "states_at_fermi_level_per_eV_per_atom": 1.24, "unenhanced_sommerfeld_coefficient_mJ_per_K2_per_mol_of_atoms": 2.91, "density_g_per_cm3": 6.6, "volume_Å3_per_atom": 32.54, "magnetic_order": "none", "dimensions_of_bonding": 3, "is_polar": false, "nearest_neighbours_Å": {"Ag–Ag": 2.77, "La–Ag": 3.08, "La–In": 3.37}, "neighbours": {"La1": "2 Ag at 3.14 and 3.46 Å, 2 In at 3.37 and 3.47 Å and 8 La at 3.67 to 3.97 Å", "La2": "3 Ag (1 at 3.08 and 2 at 3.31 Å), 1 In at 3.46 Å and 9 La at 3.67 to 3.97 Å", "La3": "3 Ag (2 at 3.34 and 1 at 3.39 Å), 2 In at 3.41 and 4.10 Å and 9 La at 3.82 to 3.97 Å", "Ag1 and Ag2": "1 Ag at 2.77 to 2.92 Å and 8 La at 3.08 to 3.46 Å", "In1": "12 La (4 at 3.46, 4 at 3.47 and 4 at 4.10 Å) [distorted icosahedron]", "In2": "8 La (4 at 3.37 and 4 at 3.41 Å)"}, "shortest_distances_of_other_pairs_Å": {"Ag–In": 3.83}, "lowest_mixture_of_other_formulas": [{"formula": "La3In", "space_group": "P6_3/mmc", "share_of_atoms": 0.444, "formation_energy_eV_per_atom": -0.392, "structure_is_by_analogy": true}, {"formula": "La2Ag", "space_group": "Pnma", "share_of_atoms": 0.333, "formation_energy_eV_per_atom": -0.181, "structure_is_by_analogy": true}, {"formula": "LaAg", "space_group": "Pnma", "share_of_atoms": 0.222, "formation_energy_eV_per_atom": -0.268, "structure_is_by_analogy": true}], "energy_above_that_mixture_meV_per_atom": 53}, "notes_on_the_results": {"notes": ["The La₃In in the mixture lies 6 meV per atom below a measured form, which is in space group Pm-3m (COD 1538828).", "Weak moments appear on a coarse mesh of k-points, but not on the finest."]}, "run_times": {"relaxation_and_ground_state": ["The learned potential PET-MAD, first guess at the structure, which DFT may not use (18 atoms): 16 s on 4 vCPUs (AMD EPYC).", "r²SCAN single point, 2 runs (18 atoms): 33 s (72 k-points, light settings) and 63 s (16 k-points, spin-polarised) on 4 vCPUs (Intel Xeon).", "r²SCAN single point, 14 runs (spin-polarised): from 17 s (18 atoms, 72 k-points, light settings) to 3.2 min (36 atoms, 36 k-points, light settings) on 16 vCPUs, summing to 16 min.", "r²SCAN relaxation, 2 runs (18 atoms, 72 k-points, spin-polarised): 2.9 min (9 steps) and 3.2 min (8 steps) on 16 vCPUs (Intel Xeon).", "r²SCAN single point with band energies (18 atoms, 96 k-points, bands at 90 k-points): 64 s on 16 vCPUs (Intel Xeon).", "Together these used 6.4 vCPU-hours."]}}